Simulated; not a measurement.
{"formula": "RhPd14In", "space_group": "Amm2", "property": "relaxed structure and formation energy", "method": {"name": "r²SCAN", "program": "dft", "known_error": "On alloys and other crystals with few anions or none in our tests, it missed measured formation enthalpies by 0.05 eV per atom and volumes by 1.5% on average. Its competing phases and elements may have used any of our builds. Put on one zero, their energies agreed within 0.13 meV per atom in nine of ten, but about one magnetic run in fifty ended in another state."}, "notes": ["A learned potential took the relaxation's first steps, and DFT finished it. No distortion of lower symmetry was looked for, except any that an order of spins or orbitals brings, so the crystal may be unstable against one.", "The hull is built from a list of measured and predicted phases of these elements, in the same method. Most of those were relaxed by a learned potential and then loosely by DFT, which in a few left the potential's cell as it was.", "In our tests the cohesive energies of 22 transition metals missed by 0.4 eV per atom on average, and a compound carries its elements' errors in proportion.", "The states at the Fermi level are averaged over about 0.1 eV.", "A label such as Pd1 counts that element's sites, in the structure's order.", "The formation energy is relative to fcc Rh, fcc Pd (ferromagnetic in r²SCAN, unlike the real metal; the moments lower that metal by about 10 meV per Pd atom) and tetragonal In.", "Our list of phases has no other structure of this formula, so none was compared.", "The calculation leaves out spin–orbit coupling, which is strong on Rh, and can change or remove the moments, and with them the order and any gap.", "r²SCAN can give a metal moments that are too large, or that the real one lacks, and can choose the wrong order."], "structure": {"cell": {"a": 9.097, "b": 5.555, "c": 9.605}, "sites": [["Rh", "2a", 0, 0, 0], ["Pd", "2b", 0.5, 0, 0.1662], ["Pd", "2b", 0.5, 0, 0.6669], ["Pd", "4c", 0.2485, 0, 0.8349], ["Pd", "4c", 0.252, 0, 0.3337], ["Pd", "4d", 0, 0.2503, 0.2519], ["Pd", "4e", 0.5, 0.2497, 0.9163], ["Pd", "8f", 0.2488, 0.2484, 0.0835], ["In", "2a", 0, 0, 0.5007]], "relaxed_in": "r²SCAN", "before_relaxation": {"source": "a calculated one from the Alexandria database", "space_group": "Amm2", "cell": {"a": 9.18, "b": 5.619, "c": 9.653}, "sites": [["Rh", "2a", 0, 0, 0], ["Pd", "2b", 0.5, 0, 0.1641], ["Pd", "2b", 0.5, 0, 0.6647], ["Pd", "4c", 0.2486, 0, 0.8342], ["Pd", "4c", 0.2518, 0, 0.333], ["Pd", "4d", 0, 0.25, 0.2521], ["Pd", "4e", 0.5, 0.2496, 0.9143], ["Pd", "8f", 0.2492, 0.2483, 0.0831], ["In", "2a", 0, 0, 0.5012]]}}, "values": {"formation_energy_eV_per_atom": -0.087, "energy_above_hull_meV_per_atom": 43, "cohesive_energy_eV_per_atom": 4.16, "band_gap_eV": 0.0, "states_at_fermi_level_per_eV_per_atom": 1.13, "unenhanced_sommerfeld_coefficient_mJ_per_K2_per_mol_of_atoms": 2.66, "density_g_per_cm3": 11.68, "volume_Å3_per_atom": 15.17, "magnetic_order": "ferromagnetic", "kind_of_order_is_decided_in_this_method": true, "net_moment_μB_per_formula_unit": 5.27, "dimensions_of_bonding": 3, "is_polar": true, "nearest_neighbours_Å": {"Pd–In": 2.76, "Pd–Pd": 2.76, "Rh–Pd": 2.76}, "neighbours": {"Rh": "10 Pd (4 at 2.76, 4 at 2.77 and 2 at 2.79 Å) and 2 In at 2.78 Å [anticuboctahedron]", "Pd1, Pd2 and Pd6": "12 Pd at 2.77 to 2.80 Å [anticuboctahedron]", "Pd3": "11 Pd at 2.76 to 2.80 Å and 1 Rh at 2.76 Å [cuboctahedron]", "Pd4": "11 Pd (5 at 2.77, 4 at 2.78 and 2 at 2.79 Å) and 1 In at 2.80 Å [cuboctahedron]", "Pd5": "2 Rh at 2.76 and 2.79 Å, 2 In at 2.76 and 2.78 Å and 8 Pd (3 at 2.77, 3 at 2.78 and 2 at 2.79 Å) [anticuboctahedron]", "Pd7": "10 Pd at 2.76 to 2.80 Å, 1 Rh at 2.77 Å and 1 In at 2.78 Å [cuboctahedron]", "In": "10 Pd (2 at 2.76, 6 at 2.78 and 2 at 2.80 Å) and 2 Rh at 2.78 Å [anticuboctahedron]"}, "lowest_mixture_of_other_formulas": [{"formula": "Pd8In", "space_group": "I4/mmm", "share_of_atoms": 0.562, "formation_energy_eV_per_atom": -0.231, "structure_is_from": "Alexandria"}, {"formula": "Pd", "share_of_atoms": 0.375}, {"formula": "Rh", "share_of_atoms": 0.062}], "energy_above_that_mixture_meV_per_atom": 43}, "run_times": {"relaxation_and_ground_state": ["The learned potential PET-MAD, first guess at the structure, which DFT may not use (16 atoms): 13 s on 4 vCPUs (AMD EPYC).", "r²SCAN single point, 2 runs (16 atoms): 25 s (48 k-points, spin-polarised) and 64 s (180 k-points, light settings) on 4 vCPUs.", "r²SCAN single point, 14 runs (spin-polarised): from 20 s (16 atoms, 192 k-points, light settings) to 5.1 min (32 atoms, 384 k-points) on 16 vCPUs, summing to 27 min.", "r²SCAN relaxation, 2 runs (spin-polarised, 4 steps): 73 s (16 atoms, 180 k-points) and 9.0 min (32 atoms, 384 k-points) on 16 vCPUs (Intel Xeon).", "r²SCAN single point (32 atoms, 96 k-points, spin-polarised, light settings): 5.6 min on 16 vCPUs (Intel Xeon).", "r²SCAN single point with band energies (16 atoms, 1,008 k-points, bands at 188 k-points, spin-polarised): 4.3 min on 16 vCPUs (Intel Xeon).", "Together these used 13 vCPU-hours."]}}